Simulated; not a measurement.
{"formula": "Y2FeIn8", "space_group": "P4/mmm", "property": "magnetic ground state among collinear orders", "method": {"name": "r²SCAN", "program": "dft", "known_error": "On metals of V to Ni other than oxides and halides in our tests, it told rightly whether a magnet has a net moment or is an antiferromagnet in 82 of 96, made strong magnets' net moments 14% too large on average, and gave moments to 13 of 22 that have no magnetic order. Its competing phases and elements may have used any of our builds. Put on one zero, their energies agreed within 0.13 meV per atom in nine of ten, but about one magnetic run in fifty ended in another state."}, "notes": ["The moments are spins alone, and a site's is that within a sphere whose radius is about 0.4 of its atom's shortest bond.", "r²SCAN puts the magnetic metals Cr, Fe and Co too low in energy beside many of their compounds, so one that has been made can seem unstable, most of all where that element is among its competing phases.", "Plain r²SCAN's moments in the antiferromagnetic metals that we tested were about right where the measured ones are large, but 1 to 2 μB too high where those are about 2 μB or less. Plain r²SCAN also gives moments, small or large, to many metals that have no magnetic order."], "caution": "Some of these results are doubtful; see the notes after them.", "values": {"magnetic_order": "antiferromagnetic", "kind_of_order_is_decided_in_this_method": true, "net_moment_μB_per_formula_unit": 0.0, "site_moments_μB": {"Fe": [2.56, -2.56]}, "list_of_orders": [{"order": "the ground state's order (spins opposed in all of the Fe–Fe pairs at 4.60 Å and all at 12.19 Å)", "energy_meV_per_magnetic_atom": -110}, {"order": "spins opposed in all of the Fe–Fe pairs at 4.60 Å and none at 12.19 Å", "energy_meV_per_magnetic_atom": -87}, {"order": "spins opposed in half of the Fe–Fe pairs at 4.60 Å and all at 12.19 Å", "energy_meV_per_magnetic_atom": -48}, {"order": "spins opposed in none of the Fe–Fe pairs at 4.60 Å and all at 12.19 Å", "energy_meV_per_magnetic_atom": -5.5}, {"order": "parallel spins", "energy_meV_per_magnetic_atom": 0}]}, "structure": {"cell": {"a": 4.603, "c": 12.172}, "sites": [["Y", "2g", 0, 0, 0.3095], ["Fe", "1a", 0, 0, 0], ["In", "2e", 0, 0.5, 0.5], ["In", "2h", 0.5, 0.5, 0.3092], ["In", "4i", 0, 0.5, 0.1213]], "relaxed_in": "r²SCAN", "starting_structure": "a calculated one from the Open Quantum Materials Database"}, "ground_state": {"method": "r²SCAN", "program": "dft", "energy_above_hull_meV_per_atom": 22}, "notes_on_the_results": {"notes": ["By their coarse meshes of k-points, the list's energies can be several meV off.", "Spins are opposed in all of the Fe–Fe pairs at 4.60 Å and in none at 6.51 Å. The spins form alternating (111) layers, 3.1 Å apart.", "This is the lowest state found from seven collinear starts. The list's distances and energies, per Fe, are from rougher runs with fewer k-points, on the structure relaxed from parallel spins. With the two compared states relaxed and with the full k-points, this state lies 116 meV per Fe below parallel spins. The list leaves out further states, from −2.5 up."]}}